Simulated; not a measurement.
{"formula": "Y2PdSi3", "space_group": "Fmmm", "property": "Bader charges", "method": {"name": "r²SCAN, with Bader's analysis of the density", "program": "our DFT code", "known_error": "In our tests on over 100 crystals, our DFT code's and VASP's mean charges of an element differed by 0.01 e in the median, and by about 0.3 e at most, in perchlorates, where our DFT code's match a calculation with all the electrons."}, "notes": ["Sites are numbered by element in the order of the structure's list, and are given only where an element's atoms differ by 0.05 e or more.", "A Bader charge is not an oxidation state: in a salt it's usually smaller, and in an alloy it also counts how the atoms share the space.", "Our own script averages the atoms' charges, and gives any maximum of the density on a bond between two like atoms of a non-metal or metalloid to those atoms.", "Electrons between the atoms, as in an electride, count as an atom's unless the density has a maximum there."], "values": {"mean_charges_e": {"Y": 1.73, "Pd": -1.46, "Si": -0.66}, "charges_of_unlike_sites_e": {"Y1": 1.75, "Y2": 1.7}, "mean_basin_volumes_Å3": {"Y": 15.5, "Pd": 23.8, "Si": 20.6}}, "structure": {"cell": {"a": 8.179, "b": 8.123, "c": 14.066}, "sites": [["Y", "8f", 0.25, 0.25, 0.25], ["Y", "8g", 0.2446, 0, 0], ["Pd", "8i", 0, 0, 0.3331], ["Si", "8i", 0, 0, 0.1658], ["Si", "16m", 0, 0.2505, 0.0831]], "relaxed_in": "r²SCAN", "starting_structure": "a calculated one from the Alexandria database"}, "ground_state": {"method": "r²SCAN", "program": "our DFT code", "energy_above_hull_meV_per_atom": 0, "magnetic_order": "none"}, "run_times": {"this_property": ["Our DFT code, r²SCAN single point with Bader charges (12 atoms, 400 k-points): 11 s on 16 vCPUs (AMD EPYC)."]}}